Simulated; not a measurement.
{"formula": "Mn3Ir", "space_group": "Pmmn", "property": "optical response and colour of a metal", "method": {"name": "r²SCAN", "program": "dft", "known_error": "In our tests on 21 metals, its reflectance near 633 nm missed the measured one by 4 percentage points in the median, but by 19 to 28 in copper, TiN and AuAl₂, and in an earlier test by 38 in VN."}, "notes": ["The spectrum is that of independent particles, without local fields or spin–orbit coupling. The free electrons' damping isn't calculated, but taken as 0.1 eV. The transitions between bands are smeared by 0.1 eV, and their lifetimes, which would smooth peaks and dips, are left out.", "A reflectance is a flat surface's at normal incidence, and the colour is that of its mirror reflection in daylight. They and ε are means over polarisations. The film is free-standing and has that mean ε, and the sunlight is AM1.5G. The sphere is far smaller than the wavelength, and a value for a range is a mean over photon energy.", "These are the figures of the magnetic order that is given, and can change much with that order. The plasma energy and colour can be far off if the moments are false.", "The lowest plasmon is taken as the first energy at which ε₁ rises through zero with an ε₂ under 2, or under 5 if that zero is sharp.", "The remaining notes are on the crystal's structure and ground state.", "r²SCAN can give a metal moments that are too large, or that the real one lacks, and can choose the wrong order.", "r²SCAN's large moments on Mn made several metals' volumes over 5% too large in our tests."], "caution": "The crystal's structure or ground state is in some doubt; see the notes after the results.", "structure": {"origin_choice": 2, "cell": {"a": 4.406, "b": 5.495, "c": 4.686}, "sites": [["Mn", "2a", 0.25, 0.25, 0.1562], ["Mn", "4e", 0.25, 0.5022, 0.6808], ["Ir", "2b", 0.25, 0.75, 0.1906]], "relaxed_in": "r²SCAN", "starting_structure": "a calculated one from the Alexandria database"}, "values": {"unscreened_plasma_energy_of_free_electrons_eV": 3.47, "least_unscreened_plasma_energy_over_polarisations_eV": 3.19, "polarisation_of_plasmon_and_onset": "along a", "lowest_plasmon_eV": null, "interband_onset_eV": null, "reflectance_percent": {"450 nm": 52, "550 nm": 52, "633 nm": 53, "650 nm": 54}, "permittivity_at_633_nm": {"ε1": 3.3, "ε2": 23}, "interband_ε2": {"0.5 eV": 60, "0.75 eV": 39, "1 eV": 41, "1.25 eV": 32, "1.5 eV": 28, "2 eV": 22, "3 eV": 20, "5 eV": 10}, "colour_CIELAB": {"L*": 77, "a*": 1, "b*": 0, "C*": 1}, "sunlight_absorbed_by_an_opaque_piece_percent": 43, "daylight_through_a_10_nm_film_percent": 21, "width_of_hyperbolic_range_eV": 0.0, "absorption_of_a_small_sphere_in_water_um2_per_um3": {"400 to 700 nm": 12, "700 to 1350 nm": 4.6}, "mean_interband_ε2_from_800_to_2500_nm": 38}, "ground_state": {"method": "r²SCAN", "program": "dft", "energy_above_hull_meV_per_atom": 21, "magnetic_order": "ferrimagnetic"}, "notes_on_the_results": {"notes": ["The DFT code found the electrons' ground state again for the spectrum, with its own PAW datasets, at the structure that an earlier build had relaxed. The spectrum's ε₁ includes, at each photon energy, the part from the empty bands above those that are summed, and from the atoms' cores where their datasets allow that.", "The free electrons' plasma energy is 3.47 eV (3.6 along a, 3.2 along b and 3.6 along c). The plasmon is given for light polarised along a, where the crystal conducts best. That polarisation's ε₁ first rises through zero at 1.29 eV, but with an ε₂ of 29 that is too damped to count as a plasmon. That polarisation has no plasmon up to 24 eV.", "For light polarised along a, the ε₂ of the transitions between bands is already over 1 at 0.3 eV, the lowest energy that is looked at, so no onset is given.", "At 633 nm, depending on the polarisation, it reflects 54% along a, 54% along b and 52% along c, a contrast of 3 points by the unrounded values.", "The absorption of a small sphere of it in water has no strong, clear peak between 0.5 and 5 eV, but rises to 52 μm² per μm³ by 5 eV. The sphere's plasmon needs ε₁ near −3.5 and a small ε₂.", "From 0.67 eV to 1.66 eV, ε₁ is negative for one polarisation and positive for another, and that is the widest of several such stretches. But to count as hyperbolic it has to be larger in size than ε₂ in both, and no such range is 0.05 eV wide. Within that stretch it comes nearest at 0.73 eV, where ε is −8.9 + 49i along a, 6.5 + 32i along b and 3.6 + 46i along c.", "The remaining notes are on the crystal's structure and ground state.", "The crystal lies 21 meV per atom above another structure of this formula, one built by analogy with a form of Re₃Ir, in space group Pm-3m.", "A non-collinear magnetic order, of which none was calculated, is likely to be lower."]}, "run_times": {"this_property": ["r²SCAN single point with independent-particle optics (8 atoms, 784 k-points, 76 empty bands, k·p interpolation between 392 of the k-points, spin-polarised): 2.3 min on 16 vCPUs (Intel Xeon)."]}}